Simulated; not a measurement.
{"formula": "Li2PuSbS4", "space_group": "P2/m", "property": "relaxed structure and formation energy", "method": {"name": "r²SCAN", "program": "dft", "known_error": "On compounds of Pa to Cm in our tests, with or without rVV10, it missed over 50 measured formation enthalpies by 0.07 to 0.08 eV per atom and 147 volumes by 2.2% on average."}, "notes": ["A learned potential took the relaxation's first steps, and DFT finished it. No distortion of lower symmetry was looked for, except any that an order of spins or orbitals brings, so the crystal may be unstable against one.", "The values with spin–orbit coupling rest on a further run, with no atom moved and the spins started along c. All the others leave it out. With Pa to Cm we haven't tested the coupling's effect on the formation energy against measurement, and it can differ much between functionals and between programs.", "The hull is built from a list of measured and predicted phases of these elements, in the same method. Most of those were relaxed by a learned potential and then loosely by DFT, which in a few left the potential's cell as it was.", "In our tests the cohesive energies of Th to Cm missed by up to 1 eV per atom.", "The density takes Pu's mass number as 244.", "A label such as Li1 counts that element's sites, in the structure's order.", "Our list of phases has no other structure of this formula, so none was compared.", "A partly filled 5f shell has several states in r²SCAN, and a calculation can end in one that is up to 0.1 eV per atom above the lowest, with another gap and another ranking of the magnetic orders.", "The moments on plutonium are the spins alone, without the orbital moment, which opposes the spin and is usually as large or larger. The real moments on plutonium, and their order, may be quite different, or they may vanish. With five 5f electrons plutonium's real moment is about 1 μB at most, and with six it is zero, so a larger spin here doesn't mean a larger real moment.", "Plutonium has no stable isotope, so this crystal is radioactive.", "Its gap is called direct or indirect in the zone of the magnetic cell, which is 4 times as large as the crystal's primitive cell and folds its bands. r²SCAN puts the filled 5f levels of plutonium too high and the empty ones too low, so the real gap may be much wider than r²SCAN's.", "r²SCAN can choose the wrong magnetic order, or give one to a crystal that really has none."], "structure": {"cell": {"a": 6.599, "b": 3.963, "c": 6.878, "beta": 110.62}, "sites": [["Li", "1a", 0, 0, 0], ["Li", "1f", 0, 0.5, 0.5], ["Pu", "1e", 0.5, 0.5, 0], ["Sb", "1g", 0.5, 0, 0.5], ["S", "2m", 0.2462, 0, 0.7438], ["S", "2n", 0.2464, 0.5, 0.25]], "relaxed_in": "r²SCAN", "before_relaxation": {"source": "a calculated one from the Alexandria database", "space_group": "P2/m", "cell": {"a": 6.585, "b": 3.946, "c": 6.87, "beta": 110.74}, "sites": [["Li", "1a", 0, 0, 0], ["Li", "1f", 0, 0.5, 0.5], ["Pu", "1e", 0.5, 0.5, 0], ["Sb", "1g", 0.5, 0, 0.5], ["S", "2m", 0.2489, 0, 0.7483], ["S", "2n", 0.2438, 0.5, 0.2474]]}}, "values": {"formation_energy_eV_per_atom": -1.316, "energy_above_hull_meV_per_atom": 40, "cohesive_energy_eV_per_atom": 3.91, "band_gap_eV": 0.79, "gap_is_direct": true, "least_direct_gap_eV": 0.79, "density_g_per_cm3": 5.01, "volume_Å3_per_atom": 21.04, "magnetic_order": "antiferromagnetic", "kind_of_order_is_decided_in_this_method": true, "net_moment_μB_per_formula_unit": 0.0, "formation_energy_with_spin_orbit_eV_per_atom": -1.302, "band_gap_with_spin_orbit_eV": 0.69, "dimensions_of_bonding": 3, "is_polar": false, "nearest_neighbours_Å": {"Li–S": 2.73, "Sb–S": 2.76, "Pu–S": 2.79}, "neighbours": {"Li1": "6 S (4 at 2.75 and 2 at 2.79 Å) [LiS₆ octahedron]", "Li2": "6 S (4 at 2.73 and 2 at 2.75 Å) [LiS₆ octahedron, angles 87 to 93°]", "Pu": "6 S at 2.79 Å [PuS₆ octahedron]", "Sb": "6 S (2 at 2.76 and 4 at 2.77 Å) [SbS₆ octahedron]", "S1": "3 Li (2 at 2.73 and 1 at 2.79 Å), 1 Sb at 2.76 Å and 2 Pu at 2.79 Å", "S2": "3 Li at 2.75 Å, 2 Sb at 2.77 Å and 1 Pu at 2.79 Å"}, "shortest_distances_of_other_pairs_Å": {"Li–Pu": 3.84, "Li–Sb": 3.84, "Li–Li": 3.96, "Pu–Pu": 3.96, "Sb–Sb": 3.96, "Pu–Sb": 3.97}, "lowest_mixture_of_other_formulas": [{"formula": "Li3SbS3", "space_group": "Pna2_1", "share_of_atoms": 0.438, "formation_energy_eV_per_atom": -1.103, "structure_is_from": "the Materials Project"}, {"formula": "Pu2S3", "space_group": "Pnma", "share_of_atoms": 0.312, "formation_energy_eV_per_atom": -2.167, "structure_is_by_analogy": true}, {"formula": "LiSbS2", "space_group": "Pnma", "share_of_atoms": 0.25, "formation_energy_eV_per_atom": -0.787, "structure_is_from": "our own calculations"}], "energy_above_that_mixture_meV_per_atom": 40}, "notes_on_the_results": {"notes": ["Through its 6 S, Li1 shares edges with 6 Li, 4 Pu and 2 Sb, and corners with 6 Sb. Through its 6 S, Li2 shares edges with 6 Li, 2 Pu and 4 Sb, and corners with 6 Pu. Through its 6 S, Pu shares edges with 6 Li, 2 Pu and 4 Sb, and corners with 6 Li. Through its 6 S, Sb shares edges with 6 Li, 4 Pu and 2 Sb, and corners with 6 Li.", "The formation energy is relative to bcc Li, distorted δ-Pu (not its usual form, antiferromagnetic in r²SCAN, unlike the real metal), rhombohedral Sb and orthorhombic S₈.", "Spin–orbit coupling changes the gap by at most a third, and on average narrows the direct gaps by under a third of the least one, so the bands are taken not to be inverted by it."]}, "run_times": {"relaxation_and_ground_state": ["The learned potential PET-OMat, first guess at the structure, which DFT may not use (8 atoms): 6 s on 4 vCPUs (AMD EPYC).", "r²SCAN single point, 9 runs (8 atoms, spin-polarised): from 38 s (54 k-points) to 2.2 min (120 k-points, light settings) on 4 vCPUs (Intel Xeon), summing to 12 min.", "r²SCAN single point, 17 runs (spin-polarised): from 7 s (16 atoms, 60 k-points, light settings) to 3.0 min (8 atoms, 384 k-points) on 16 vCPUs, summing to 13 min.", "r²SCAN single point, 2 runs (32 atoms, 72 k-points, spin-polarised): 6.0 to 8.5 min each on 32 vCPUs (Intel Xeon).", "r²SCAN relaxation, 6 runs (spin-polarised): from 43 s (8 atoms, 240 k-points, 5 steps) to 4.8 min (32 atoms, 30 k-points, 4 steps) on 16 vCPUs, summing to 10 min.", "r²SCAN relaxation (32 atoms, 30 k-points, spin-polarised, 4 steps): 6.1 min on 32 vCPUs (Intel Xeon).", "r²SCAN single point with band energies, 3 runs (32 atoms, spin-polarised): from 94 s (24 k-points, bands at 14 k-points) to 10 min (96 k-points, bands at 145 k-points) on 16 vCPUs, summing to 14 min.", "r²SCAN+SOC single point with band energies, 2 runs (32 atoms, 24 k-points): 22 min (bands at 14 k-points) and 31 min (with a search for the band edges over many further k-points) on 16 vCPUs.", "Together these used 36 vCPU-hours."]}}